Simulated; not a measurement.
{"formula": "Rb3H3As2O8", "space_group": "P1", "property": "refractive index and optical absorption", "method": {"name": "r²SCAN by independent particles, moved to HSE06's gap, without excitons, local fields, phonons or spin–orbit coupling", "program": "dft", "known_error": "In our tests on 54 crystals with direct gaps over 1.2 eV, it missed the refractive index measured below the gap by 3% on average, while Abbe numbers were about a quarter too high, and absorption near the edge was often only half the measured."}, "notes": ["The remaining notes are on the crystal's structure and ground state.", "The gap in r²SCAN is typically 20 to 30% too narrow, by our tests."], "structure": {"cell": {"a": 6.185, "b": 6.317, "c": 7.747, "alpha": 72.34, "beta": 90.75, "gamma": 60.29}, "sites": [["Rb", "1a", 0, 0, 0], ["Rb", "1a", 0.2175, 0.542, 0.6271], ["Rb", "1a", 0.4431, 0.0767, 0.2543], ["H", "1a", 0.4926, 0.5406, 0.0724], ["H", "1a", 0.7411, 0.5027, 0.6222], ["H", "1a", 0.9418, 0.5463, 0.1636], ["As", "1a", 0.6415, 0.7398, 0.8538], ["As", "1a", 0.7967, 0.3481, 0.3839], ["O", "1a", 0.4809, 0.0169, 0.8928], ["O", "1a", 0.4884, 0.5299, 0.2843], ["O", "1a", 0.5006, 0.5528, 0.9403], ["O", "1a", 0.6279, 0.7599, 0.6324], ["O", "1a", 0.8258, 0.3152, 0.6139], ["O", "1a", 0.9382, 0.5303, 0.301], ["O", "1a", 0.947, 0.5553, 0.9688], ["O", "1a", 0.9558, 0.064, 0.357]], "relaxed_in": "r²SCAN", "starting_structure": "a guess, made by putting other elements into another crystal's structure, and relaxing or resizing it with learned potentials"}, "values": {"refractive_index_at_long_wavelengths": 1.59, "electronic_permittivity": 2.52, "refractive_index_at_589_nm": 1.6, "refractive_index_at_589_nm_by_polarisation": {"at 28° from a": 1.57, "at 59° from c": 1.6, "at 35° from c": 1.63}, "birefringence_at_long_wavelengths": 0.06, "birefringence_at_589_nm": 0.062, "abbe_number": 60, "onset_of_direct_absorption_at_1_per_μm_eV": 6.42, "onset_above_band_gap_eV": 0.63, "onset_of_direct_absorption_at_10_per_μm_eV": 7.01, "direct_absorption_at_589_nm_per_μm": 0, "efficiency_of_an_ideal_solar_cell_0.5_μm_thick_by_direct_absorption_percent": 0.0}, "ground_state": {"method": "r²SCAN", "program": "dft", "energy_above_hull_meV_per_atom": 0, "magnetic_order": "none"}, "notes_on_the_results": {"notes": ["Every transition is moved up by 1.16 eV, which makes the least direct gap 5.79 eV, as in HSE06. That is also its band gap.", "The transition across r²SCAN's least direct gap, at Γ, is weak: its Kane energy 2|p|²/m is 0.06 eV, as a mean over polarisations. The first transition at that point whose mean Kane energy is 1 eV or more lies 0.80 eV higher.", "Direct absorption that is under 1 per μm, but can still matter in a thick piece, begins at the least direct gap of 5.79 eV.", "Some polarisation reaches 1 per μm at 6.27 eV, and at 6.63 eV all of them do, a spread of 0.36 eV. The first polarisation lies nearly perpendicular to the bc plane and the last at 3° from b, 84° apart.", "Up to 13 eV, the mean ε₂, smoothed by 0.1 eV, has peaks of 1.7 at 8.1 eV and 2.4 at 10.5 eV.", "The onsets share the error of HSE06's gap. In our tests on crystals other than halides to which it gave 4 to 6 eV, HSE06 missed 14 measured band gaps by 0.4 eV on average, nearly always too narrow, and 28 edges of absorption by as much, either way."]}, "run_times": {"this_property": ["HSE06 single point with band energies (16 atoms, 3×3×3 k-mesh, bands at 7 k-points): 18 s on 16 vCPUs (AMD EPYC).", "r²SCAN single point with independent-particle optics (16 atoms, 80 k-points, 106 bands, k·p interpolation between the k-points): 27 s on 16 vCPUs (AMD EPYC).", "r²SCAN single point with independent-particle optics (16 atoms, 80 k-points, 1 k-point for the optics, 32 empty bands): 14 s on 16 vCPUs (AMD EPYC).", "Together these used 16 vCPU-minutes."]}}